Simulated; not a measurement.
{"formula": "Ca2LaCu2GaO7", "space_group": "Ima2", "property": "effective masses", "method": {"name": "r²SCAN without spin–orbit coupling or phonons, as the bare bands' conductivity masses, averaged over each edge's carriers at 300 K", "program": "The DFT code and BoltzTraP2 26.3.1", "known_error": "We have no test on magnets, whose masses depend strongly on the functional."}, "notes": ["A carrier's mass is the harmonic mean over directions.", "The distance to the next band is the least at one k-point, among the states within 0.1 eV of the edge.", "The moments are held in their order, which a real crystal may have lost at 300 K. Another order, even of nearly the same energy, can halve or double a heavy mass.", "Values are capped at 50 mₑ. A heavier mass is only rough, and the interpolation's noise can make it far too light.", "Coordinates of k are in the reciprocal axes of the conventional cell.", "The remaining notes are on the crystal's structure and ground state.", "r²SCAN can choose the wrong magnetic order, or give one to a crystal that really has none."], "caution": "Some of these results are doubtful; see the notes after them.", "values": {"electron_mass_mₑ": 1.0, "electron_masses_by_direction_mₑ": {"along c": 0.71, "along b": 0.72, "along a": 11}, "electron_density_of_states_mass_mₑ": 1.5, "effective_density_of_conduction_states_at_300_K_per_cm3": 4.8e+19, "conduction_bottom_at": "zone-boundary point k = (0, 0.5, 0.5)", "distance_to_the_next_conduction_band_of_its_spin_eV": 0.0, "hole_mass_mₑ": 0.68, "hole_masses_by_direction_mₑ": {"along b": 0.36, "along c": 0.63, "along a": "over 50"}, "hole_density_of_states_mass_mₑ": 2.2, "effective_density_of_valence_states_at_300_K_per_cm3": 7.9e+19, "valence_top_at": "zone-boundary point k = (0.5, 0.5, 0)", "distance_to_the_next_valence_band_of_its_spin_eV": 0.0}, "structure": {"cell": {"a": 22.078, "b": 5.557, "c": 5.405}, "sites": [["Ca", "8c", 0.1546, 0.0381, 0], ["La", "4a", 0, 0, 0.0222], ["Cu", "8c", 0.0818, 0.5033, 0.0212], ["Ga", "4b", 0.25, 0.5717, 0.9815], ["O", "4b", 0.25, 0.6182, 0.6313], ["O", "8c", 0.0709, 0.2438, 0.2679], ["O", "8c", 0.0758, 0.7444, 0.2776], ["O", "8c", 0.1793, 0.0685, 0.5723]], "relaxed_in": "r²SCAN", "starting_structure": "a calculated one from the Alexandria database"}, "ground_state": {"method": "r²SCAN", "program": "dft", "energy_above_hull_meV_per_atom": 47, "magnetic_order": "antiferromagnetic"}, "notes_on_the_results": {"notes": ["Holes, whose edge lies at the zone-boundary point k = (0.5, 0.5, 0): 0.36 mₑ along b, 0.63 along c and 95 along a, with a harmonic mean of 0.68. Their density-of-states mass, with all bands and valleys, is 2.15 mₑ. At the edge's own wavevector, the next band of its spin lies 0.01 eV lower. Among the states within 0.1 eV of the edge, that vertical distance falls to zero.", "The gap of these bands, 0.46 eV, is well under HSE06's, 2.72, but HSE06 can overstate the gaps of such compounds, so either may be the nearer.", "The remaining notes are on the crystal's structure and ground state.", "Another structure of this formula, one from the Materials Project in space group P1, lies 8 meV per atom below the crystal.", "Without a U, the gap in r²SCAN of a compound with moments on an open d shell can be several times too narrow."]}, "run_times": {"this_property": ["r²SCAN single point with band energies, 7 runs (26 atoms, 147 k-points, spin-polarised): from 71 s (bands at 1 k-point) to 7.2 min (bands at 320 k-points) on 16 vCPUs (Intel Xeon), summing to 33 min.", "BoltzTraP2, band interpolation and Boltzmann transport (26 atoms, 10 bands, 827 irreducible k-points): 35 s on 4 vCPUs (AMD EPYC).", "Together these used 8.9 vCPU-hours."]}}